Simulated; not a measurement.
{"formula": "PdGe4", "space_group": "Ccce", "property": "Bader charges", "method": {"name": "r²SCAN, with Bader's analysis of the density", "program": "our DFT code", "known_error": "In our tests on over 100 crystals, our DFT code's and VASP's mean charges of an element differed by 0.01 e in the median, and by about 0.3 e at most, in perchlorates, where our DFT code's match a calculation with all the electrons."}, "notes": ["A Bader charge is not an oxidation state: in a salt it's usually smaller, and in an alloy it also counts how the atoms share the space.", "Our own script averages the atoms' charges, and gives any maximum of the density on a bond between two like atoms of a non-metal or metalloid to those atoms.", "Electrons between the atoms, as in an electride, count as an atom's unless the density has a maximum there."], "structure": {"origin_choice": 2, "cell": {"a": 5.908, "b": 10.507, "c": 5.756}, "sites": [["Pd", "4a", 0, 0.25, 0.25], ["Ge", "16i", 0.1678, 0.1155, 0.5937]], "relaxed_in": "r²SCAN", "starting_structure": "a calculated one from the Alexandria database"}, "values": {"mean_charges_e": {"Pd": -0.6, "Ge": 0.15}, "mean_basin_volumes_Å3": {"Pd": 17.7, "Ge": 17.9}}, "ground_state": {"method": "r²SCAN", "program": "our DFT code", "energy_above_hull_meV_per_atom": 242, "magnetic_order": "none"}, "run_times": {"this_property": ["Our DFT code, r²SCAN single point with Bader charges (10 atoms, 560 k-points): 78 s on 4 vCPUs (Intel Xeon)."]}}